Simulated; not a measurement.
{"formula": "Ag5IO6", "space_group": "R-3c", "property": "electric field gradients and quadrupole couplings", "method": {"name": "r²SCAN", "program": "dft", "known_error": "In our tests on 74 crystals, 83 quadrupole couplings of various elements lay typically 10% from the measured ones, and within 25% four times in five, though small ones can be far off."}, "notes": ["The gradients are for atoms at rest. Vzz is the tensor's principal value of largest size. A coupling is the size of eQVzz/h, for the isotope's tabulated quadrupole moment Q (Stone, IAEA, INDC(NDS)-0833, 2021). A site's number counts its element's sites in the structure's order.", "Spin–orbit coupling is left out, which can move the gradients at and beside I. In our tests it moved some heavy elements' by next to nothing, and Bi's in Bi₂Se₃ by over half."], "caution": "The crystal's structure or ground state is in some doubt; see the notes after the results.", "values": {"sites": {"Ag1": {"Vzz_1e21_V_per_m2": 5.56, "asymmetry": 0.0}, "Ag2": {"Vzz_1e21_V_per_m2": -13.7, "asymmetry": 0.16}, "I": {"Vzz_1e21_V_per_m2": -1.44, "asymmetry": 0.0, "Vzz_axis": "along c", "isotope": "127I", "quadrupole_coupling_size_MHz": 24.0, "highest_NQR_line_MHz": 7.19}, "O": {"Vzz_1e21_V_per_m2": 13.4, "asymmetry": 0.43, "isotope": "17O", "quadrupole_coupling_size_MHz": 8.28, "highest_NQR_line_MHz": 2.4}}}, "structure": {"cell": {"a": 5.9, "c": 32.557}, "sites": [["Ag", "12c", 0, 0, 0.1486], ["Ag", "18e", 0.2962, 0, 0.25], ["I", "6b", 0, 0, 0], ["O", "36f", 0.051, 0.2873, 0.4666]], "relaxed_in": "r²SCAN", "starting_structure": "a measured one from the Crystallography Open Database"}, "ground_state": {"method": "r²SCAN", "program": "dft", "energy_above_hull_meV_per_atom": 0, "magnetic_order": "none"}, "notes_on_the_results": {"notes": ["By Löwdin's projections, I's p orbital along the axis of Vzz holds 0.86 electrons, and the two across it 0.85 each on average. These counts move charge from anions to cations, so they compare only between sites with like neighbours, and to about 0.03 electron. In our tests an imbalance of under 0.2 electron followed the gradient poorly.", "The remaining notes are on the crystal's structure and ground state.", "The ground state's band edges weren't searched for again with spin–orbit coupling, so its gap with that may be too wide.", "In r²SCAN, a gap as narrow as this crystal's is often half the real one, or less."]}, "run_times": {"this_property": ["r²SCAN single point with electric field gradients (24 atoms, 196 k-points): 10 s on 16 vCPUs (AMD EPYC).", "r²SCAN single point (24 atoms, 196 k-points): 10 s on 16 vCPUs (AMD EPYC).", "Together these used 5.3 vCPU-minutes."]}}